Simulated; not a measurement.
{"formula": "Mg2Au3", "space_group": "Fdd2", "property": "optical response and colour of a metal", "method": {"name": "r²SCAN", "program": "dft", "known_error": "In our tests on 21 metals, its reflectance near 633 nm missed the measured one by 4 percentage points in the median, but by 19 to 28 in copper, TiN and AuAl₂, and in an earlier test by 38 in VN."}, "notes": ["The spectrum is that of independent particles, without local fields or spin–orbit coupling. The free electrons' damping isn't calculated, but taken as 0.1 eV. The transitions between bands are smeared by 0.1 eV, and their lifetimes, which would smooth peaks and dips, are left out.", "A reflectance is a flat surface's at normal incidence, and the colour is that of its mirror reflection in daylight. They and ε are means over polarisations. The film is free-standing and has that mean ε, and the sunlight is AM1.5G. The sphere is far smaller than the wavelength, and a value for a range is a mean over photon energy.", "r²SCAN puts the filled d bands of Au too high, so any transitions from them begin too low, in a true metal by some tenths of an eV.", "The lowest plasmon is taken as the first energy at which ε₁ rises through zero with an ε₂ under 2, or under 5 if that zero is sharp."], "caution": "The crystal's structure or ground state is in some doubt; see the notes after the results.", "structure": {"cell": {"a": 9.63, "b": 13.869, "c": 5.246}, "sites": [["Mg", "16b", 0.0347, 0.1965, 0], ["Au", "8a", 0, 0, 0.0585], ["Au", "16b", 0.0412, 0.1072, 0.5275]], "relaxed_in": "r²SCAN", "starting_structure": "a calculated one from the Alexandria database"}, "values": {"unscreened_plasma_energy_of_free_electrons_eV": 5.67, "least_unscreened_plasma_energy_over_polarisations_eV": 5.51, "polarisation_of_plasmon_and_onset": "none, as they are those of the mean ε", "lowest_plasmon_eV": null, "interband_onset_eV": null, "reflectance_percent": {"450 nm": 71, "550 nm": 71, "633 nm": 71, "650 nm": 72}, "permittivity_at_633_nm": {"ε1": -16, "ε2": 21}, "interband_ε2": {"0.5 eV": 64, "0.75 eV": 46, "1 eV": 43, "1.25 eV": 52, "1.5 eV": 33, "2 eV": 20, "3 eV": 7.6, "5 eV": 3.7}, "plasmonic_quality_−ε1/ε2_at_633_nm": 0.74, "colour_CIELAB": {"L*": 87, "a*": 0, "b*": 0, "C*": 0}, "sunlight_absorbed_by_an_opaque_piece_percent": 27, "daylight_through_a_10_nm_film_percent": 21, "width_of_hyperbolic_range_eV": 0.0, "absorption_of_a_small_sphere_in_water_um2_per_um3": {"400 to 700 nm": 14, "700 to 1350 nm": 3.1}, "mean_interband_ε2_from_800_to_2500_nm": 47}, "ground_state": {"method": "r²SCAN", "program": "dft", "energy_above_hull_meV_per_atom": 30, "magnetic_order": "none"}, "notes_on_the_results": {"notes": ["The free electrons' plasma energy is 5.67 eV (5.7 along a, 5.5 along b and 5.8 along c). The mean ε₁ first rises through zero at 8.68 eV, but with an ε₂ of 2.2 that is too damped to count as a plasmon. With such a loss a zero counts only if its width is under a fifth of its energy, and this one's width is more than that energy. The mean ε has no plasmon up to 21 eV.", "Up to 8 eV, the mean ε₂ of the transitions between bands has a local peak of 54 at 1.2 eV. It is already over 1 at 0.3 eV, the lowest energy that is looked at, so no onset is given.", "At 633 nm, depending on the polarisation, it reflects 71% along a, 68% along b and 75% along c, a contrast of 7 points.", "The absorption of a small sphere of it in water has no strong, clear peak between 0.5 and 5 eV, but rises to 109 μm² per μm³ by 5 eV. The sphere's plasmon needs ε₁ near −3.5 and a small ε₂.", "From 0.99 eV to 1.09 eV, ε₁ is negative for one polarisation and positive for another. But to count as hyperbolic it has to be larger in size than ε₂ in both, and no such range is 0.05 eV wide. Within that stretch it comes nearest at 1.04 eV, where ε is 2.4 + 50i along a, −12 + 44i along b and −15 + 52i along c.", "The remaining notes are on the crystal's structure and ground state.", "The crystal lies 30 meV per atom above another structure of this formula, one from Alexandria in space group I4/mmm."]}, "run_times": {"this_property": ["r²SCAN single point with independent-particle optics (10 atoms, 375 k-points, 130 bands, k·p interpolation between the k-points): 2.8 min on 4 vCPUs (Intel Xeon)."]}}